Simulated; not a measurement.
{"formula": "Ag10In6Ga", "space_group": "P-31m", "property": "Bader charges", "method": {"name": "r²SCAN, with Bader's analysis of the density", "program": "our DFT code", "known_error": "In our tests on over 100 crystals, our DFT code's and VASP's mean charges of an element differed by 0.01 e in the median, and by about 0.3 e at most, in perchlorates, where our DFT code's match a calculation with all the electrons."}, "notes": ["Sites are numbered by element in the order of the structure's list, and are given only where an element's atoms differ by 0.05 e or more.", "A Bader charge is not an oxidation state: in a salt it's usually smaller, and in an alloy it also counts how the atoms share the space.", "Our own script averages the atoms' charges, and gives any maximum of the density on a bond between two like atoms of a non-metal or metalloid to those atoms.", "Electrons between the atoms, as in an electride, count as an atom's unless the density has a maximum there."], "structure": {"cell": {"a": 8.152, "c": 5.849}, "sites": [["Ag", "2c", "1/3", "2/3", 0], ["Ag", "2d", "1/3", "2/3", 0.5], ["Ag", "6k", 0.3075, 0, 0.3395], ["In", "6k", 0.3461, 0, 0.819], ["Ga", "1a", 0, 0, 0]], "relaxed_in": "r²SCAN", "starting_structure": "a calculated one from the Alexandria database"}, "values": {"mean_charges_e": {"Ag": -0.19, "In": 0.34, "Ga": -0.12}, "charges_of_unlike_sites_e": {"Ag1": -0.31, "Ag2": -0.05, "Ag3": -0.2}, "mean_basin_volumes_Å3": {"Ag": 19.8, "In": 19.6, "Ga": 21.2}}, "ground_state": {"method": "r²SCAN", "program": "our DFT code", "energy_above_hull_meV_per_atom": 88, "magnetic_order": "none"}, "run_times": {"this_property": ["Our DFT code, r²SCAN single point with Bader charges (17 atoms, 324 k-points): 74 s on 16 vCPUs (Intel Xeon)."]}}